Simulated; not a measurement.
{"formula": "PdCrTe4", "space_group": "C2/m", "property": "altermagnetism and spin splitting", "method": {"name": "r²SCAN+rVV10", "program": "dft", "known_error": "Its classing of a given order agreed with a second analysis for all 137 antiferromagnets in our tests, so it is as sure as the calculated order and structure."}, "notes": ["In the calculated order, spins are parallel out to 6.82 Å, and opposed in all of the Cr–Cr pairs at 6.88 Å and in 2/3 at 7.96 Å. The real crystal's pattern can be another.", "The values leave out spin–orbit coupling.", "The remaining notes are on the crystal's structure and ground state.", "r²SCAN+rVV10 can give a metal moments that are too large, or that the real one lacks, and can choose the wrong order."], "structure": {"cell": {"a": 13.036, "b": 3.984, "c": 6.889, "beta": 121.29}, "sites": [["Pd", "2a", 0, 0, 0], ["Cr", "2d", 0, 0.5, 0.5], ["Te", "4i", 0.1269, 0, 0.459], ["Te", "4i", 0.3713, 0, 0.0409]], "relaxed_in": "r²SCAN+rVV10", "starting_structure": "a calculated one from the Alexandria database"}, "values": {"is_altermagnet": false, "largest_spin_moment_within_a_sphere_μB": 2.99}, "ground_state": {"method": "r²SCAN+rVV10", "program": "dft", "energy_above_hull_meV_per_atom": 23, "magnetic_order": "antiferromagnetic"}, "notes_on_the_results": {"notes": ["It isn't an altermagnet, since a translation takes one spin's atoms to the other's, which makes the two spins' bands the same at every k-point. None of the orders that were searched is one."]}}